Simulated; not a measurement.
{"fragment": "CHCCHCHCCH", "formula": "C6H4", "face": "W(110)", "about": "Part of a network of reactions for the thermal atomic layer deposition of W on itself. The slab was cut from the crystal at rev-vdW-DF2's lattice (a = 3.172 Å), and is 6.7 Å thick, with its lowest 50% of atoms held. In rev-vdW-DF2's tests of this slab with Cl, CO and an adatom, a finer k-mesh than the energies' moved an energy of adsorption by up to 0.04 eV (2.1%), a wider cell (where the site was the same) by 0.010 eV (0.5%), and more held layers by 0.02 eV (0.8%), where the percentages are of those energies' mean size.", "method": "Plane-wave PAW DFT. rev-vdW-DF2 made the structures and vibrations, from starts that learned potentials proposed, and r²SCAN+rVV10, optB88-vdW and RPBE are single points on those structures. optB88-vdW is close kin to rev-vdW-DF2, so their agreement shows little, and RPBE has no dispersion, so it binds large fragments too weakly. A star marks what is adsorbed. Each fragment is alone in its cell on a clean face, where a film that grows is crowded and rough. Energies are electronic, with no zero-point energy unless they say so. The slab is W64, with its lowest 32 atoms held, in a cell of 1.14 nm² by 22.5 Å, with a dipole correction. Its k-mesh is 3×3 for structures and 3×3 for energies, which are extrapolated from a Gaussian smearing of 0.2 eV. Each energy had a search for lower electronic states. rev-vdW-DF2's also tested for a magnet, and the other methods have spin only where it found one. Free molecules and solids were relaxed in rev-vdW-DF2 too, in cells and meshes of their own, and each method has one cutoff for them and the slab. Atoms count as bonded within 1.22 times the sum of their covalent radii plus 0.1 Å, and hollows of different stacking aren't told apart. Wavenumbers are with the slab held still, so by the reduced mass the stretch of a bond to one of its atoms is too low, by up to about half where that atom is much the lighter.", "search": "The learned potential PET-MAD relaxed 112 starts, which were made by docking it at random sites. It then tried 96 changes to the lowest. Another learned potential relaxed 144 more starts. DFT relaxed 2 of the proposed structures.", "known_errors": ["Against 9 binding energies of H, O and small molecules on Ru, Rh and Ir, derived from measurements, the mean absolute error was 0.33 eV (29% of the mean size) in rev-vdW-DF2, 0.49 (43%) in r²SCAN+rVV10, 0.33 (29%) in optB88-vdW and 0.29 (25%) in RPBE. In rev-vdW-DF2, all of them were too strong. RPBE's error is mostly that of NH₃ and two alkanes, which it binds too weakly or not at all. In rev-vdW-DF2, 7 differences between them of over 0.2 eV (0.61 on average) were 25% off, and 100% had the right sign. So rev-vdW-DF2 missed our pass mark (0.2 eV and 25%, with differences under 50% off and 85% right in sign). Trends between faces are barely tested. No measured case had a halogen, a precursor or a large ligand, or was on Mo or a compound.", "A random 75 early fragments were searched again, about three times as hard and from another seed. In rev-vdW-DF2 that found a state over 0.1 eV lower (3% of a mean formation energy) in 6 of them, by at most 0.8 eV. The larger ones among them had had about 50 to 65 starts on PET-MAD, where later ones have 112."], "first_starts_that_became_something_else_on_PET-MAD": {"CHCCHCHCHC*": 1, "CHCCHCHCC* + H*": 1, "CHCCHCHC* + CH*": 1}, "adsorption_energy_eV": {"reaction": "CHCCHCHCCH(g) → CHCCHCHCCH*", "rev-vdW-DF2": -8.61, "r²SCAN+rVV10": -9.46, "optB88-vdW": -8.24, "RPBE": -7.05, "range": "2.41 eV, 29% of their mean size (1.22 eV without RPBE)", "signs": "agree"}, "formation_energy_eV": {"reaction": "6 CH4(g) → CHCCHCHCCH* + 10 H2(g)", "rev-vdW-DF2": 2.79, "r²SCAN+rVV10": 3.14, "optB88-vdW": 3.0, "RPBE": 4.73, "range": "1.94 eV, 57% of their mean size (0.35 eV without RPBE)", "signs": "agree"}, "desorption": {"about": "Whole, by detailed balance with an ideal gas, assuming that every collision sticks with no barrier, on 15 sites a nm². It may react sooner. The adsorbate's atoms vibrate harmonically on a rigid slab, with imaginary modes and those under 50 cm⁻¹ raised to that, which understates the entropy of what is loosely bound.", "°C": [200, 300, 400], "rev-vdW-DF2_zero_point_change_on_adsorbing_eV": 0.06, "free_energy_of_adsorption_at_10_Pa_eV": {"rev-vdW-DF2": [-7.01, -6.67, -6.34], "r²SCAN+rVV10": [-7.86, -7.52, -7.18], "optB88-vdW": [-6.64, -6.3, -5.96], "RPBE": [-5.45, -5.11, -4.77]}, "log10_rate_constant_per_s": {"rev-vdW-DF2": [-70.7, -54.8, -43.6], "r²SCAN+rVV10": [-79.7, -62.2, -49.9], "optB88-vdW": [-66.7, -51.4, -40.7], "RPBE": [-54.1, -41.0, -31.8], "range": [25.6, 21.2, 18.1], "range_without_RPBE": [13.0, 10.8, 9.2]}}, "in_rev-vdW-DF2": {"bonded": "C to 3 W (×4)", "bonds_to_the_slab_Å": {"C1–W(s)": [2.18, 2.3, 2.3], "C3–W(s)": [2.18, 2.35, 2.35], "C8–W(s)": [2.18, 2.35, 2.35], "C9–W(s)": [2.18, 2.3, 2.3]}, "own_bonds_Å": {"C1–C3": 1.45, "C3–C4": 1.47, "C4–C6": 1.36, "C6–C8": 1.47, "C8–C9": 1.45}, "bader_charge_e": -2.41, "bader_charges_e": {"C1": -0.71, "C3": -0.58, "C4": -0.01, "C6": -0.01, "C8": -0.58, "C9": -0.71}, "work_function_eV": {"clean": 5.02, "with_it": 4.43}, "d_band_centre_of_the_bonded_atoms_when_clean_eV": 0.0, "largest_move_of_a_slab_atom_Å": 0.08, "wavenumbers_cm-1": "127 237 295 318 334 348 370 408 416 533 552 558 690 739 783 789 879 911 956 1061 1103 1150 1178 1183 1342 1511 2927 2929 3027 3045", "poses_and_their_eV_above_it_on_the_structures_mesh": [["C to 3 W (×4)", 0.0], ["C to 3 W (×4); C to 1 W (×2)", 0.39]], "structure_Å": "C1 0.00 0.00 1.57; H2 0.42 -0.30 2.55; C3 -1.19 0.84 1.61; C4 -1.81 1.28 2.86; H5 -1.36 0.96 3.81; C6 -2.92 2.06 2.86; H7 -3.38 2.38 3.81; C8 -3.55 2.51 1.61; C9 -4.73 3.35 1.57; H10 -5.15 3.64 2.55; W(s) -1.48 -0.92 0.07; W(s) 1.29 -0.91 0.06; W(s) 0.37 1.70 0.07; W(s) -2.37 1.67 -0.03; W(s) -5.10 1.65 0.07; W(s) -3.25 4.26 0.07; W(s) -6.02 4.26 0.06"}, "run_times": ["a search for a fragment's poses with the learned potential PET-MAD (74 atoms): 817 s on 16 vCPUs (Intel Xeon).", "relaxations with a learned potential, and not DFT (74 atoms): 13 s on one shared H100.", "rev-vdW-DF2 relaxation of a slab, 3 runs (64 to 74 atoms): 78 to 399 s each on 16 vCPUs (AMD EPYC, Intel Xeon).", "rev-vdW-DF2 single point on a slab, with a search for lower electronic states, 3 runs (64 to 74 atoms): 35 to 337 s each on 16 vCPUs (AMD EPYC).", "r²SCAN+rVV10 single point on a slab, with a search for lower electronic states, 2 runs (64 to 74 atoms): 192 to 196 s each on 16 vCPUs (Intel Xeon).", "optB88-vdW single point on a slab, with a search for lower electronic states, 2 runs (64 to 74 atoms): 75 to 149 s each on 16 vCPUs (AMD EPYC, Intel Xeon).", "RPBE single point on a slab, with a search for lower electronic states, 2 runs (64 to 74 atoms): 36 to 133 s each on 16 vCPUs (AMD EPYC, Intel Xeon).", "rev-vdW-DF2 force constants of an adsorbate by finite differences in the DFT code, 2 runs (74 atoms): 1,574 to 1,716 s each on 16 vCPUs (Intel Xeon)."]}